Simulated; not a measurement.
{"material": "amorphous Hf₈₈Al₁₂ oxynitride with 41% N", "nominal_atomic_percent": {"Al": 4.6, "Hf": 33.72, "N": 25.29, "O": 36.39}, "how_its_cells_were_made": "The learned potential PET-MAD-S 1.6 cooled 6 melts of about 100 atoms (starting temperature 4400 to 4500 K) at 97 to 290 K/ps, with its pressure corrected to DFT's, to 45% of their starting temperature, and then to 300 K in a few ps. VASP, in r²SCAN+rVV10 without spin, then relaxed each glass's atoms and volume at 0 K. Springs kept the hot anions from pairing. So fast a quench leaves more disorder than a real glass has, and the composition may really crystallise or unmix.", "cells": 6, "density": {"method": "The volume that VASP's r²SCAN+rVV10 gave after the learned potential's quench.", "known_error": "It was 4% from the measured density (root mean square) in 45 oxide glasses and dense films.", "g_per_cm3": 9.4}, "thermal_conductivity": {"method": "Calculated by the harmonic theory of Allen and Feldman, in r²SCAN+rVV10 without spin, by our plane-wave PAW DFT code. That relaxed each cell's atoms again at its volume, to 0.003 eV/Å, and found its force constants by perturbation theory, at 500 eV and Γ. They were interpolated to 4×4×4 wavevectors, with the long-ranged forces of the Born charges. A mode's diffusivity sums its couplings to the others by the heat flux, and we gave that sum's delta function a Gaussian's standard deviation of 1.1 to 1.2 meV, which is four spacings of the lower half of the modes. The modes have Bose–Einstein statistics, and the structure is frozen at every temperature. Anharmonicity, the long free paths of sound waves, any electrons' heat and a film's interfaces are left out.", "known_error": "It usually reads low, and it failed its check on films. For about 55 bulk oxide glasses at room temperature, it gave a median 0.8 of the measured value, and 0.65 to 1.1 for eight in ten. About a quarter of those were measured as diffusivities, which we multiplied by our own heat capacities. For 19 oxide and nitride films the median was 0.8 too, but that range was 0.5 to 1.6, and it predicted the changes between one laboratory's films no better than assuming none. In–Zn and In–Ga–Zn oxides read 0.45 to 0.75, and no oxide of Hf or Zr could be checked. Other temperatures are nearly unchecked, and the cold values can be much lower still, as Si₃N₄'s was at 100 K.", "numerical_tests": "In tests on three to fourteen oxide cells each, other k-points, a higher cutoff or HSE06 moved the value at 300 K by under 2%. Twice the atoms moved Al₂O₃'s by 2%, and SiO₂'s by −1 ± 8%. VASP's force constants, with our own sum, agreed within 3% in two cells.", "cautions": ["Some of these results are doubtful; see the notes after them."], "at_300_k_w_per_m_k": 0.803, "its_standard_error_over_the_cells": 0.01, "by_cell_at_300_k_w_per_m_k": {"1": 0.825, "2": 0.835, "3": 0.817, "4": 0.767, "5": 0.79, "6": 0.782}, "thermal_diffusivity_at_300_k_mm2_per_s": 0.325, "by_temperature_w_per_m_k": {"100 K": 0.396, "150 K": 0.54, "200 K": 0.654, "250 K": 0.74, "300 K": 0.803, "400 K": 0.883, "500 K": 0.929, "600 K": 0.957}, "notes_on_the_results": {"cautions": ["In cell 2, the Bragg reflections are near or over our limit for a glass, so there may be some crystalline order.", "In cell 3, some interpolated modes away from Γ are imaginary, and are left out."]}}, "minimum_thermal_conductivity": {"method": "Cahill and Pohl's formula, for comparison, with the speeds of sound from Voigt's averages of VASP's r²SCAN+rVV10 elastic constants. For those a learned potential proposed how the ions follow a strain.", "known_error": "For about 75 oxides and nitrides, the value at 300 K was a median 1.0 times the measured one, and 0.7 to 1.6 for eight in ten. Such cells' Young's moduli average about a fifth under the measured ones, so the speeds are probably a tenth low.", "longitudinal_and_transverse_speeds_km_per_s": [4.94, 2.59], "at_300_k_w_per_m_k": 0.94, "at_high_temperature_w_per_m_k": 1.0}, "thermodynamics": {"method": "Our harmonic sums over the same r²SCAN+rVV10 modes of our DFT code, at constant volume.", "known_error": "They weren't checked against measurements. They leave out anharmonicity, expansion, the glass transition and the configurational entropy.", "heat_capacity_j_per_g_k": {"100 K": 0.112, "150 K": 0.164, "200 K": 0.206, "250 K": 0.238, "300 K": 0.263, "400 K": 0.294, "500 K": 0.312, "600 K": 0.323}, "vibrational_entropy_at_300_k_j_per_k_and_mole_of_atoms": 20.0, "zero_point_energy_mev_per_atom": 70.0}, "vibrations": {"method": "Our sums over the same harmonic r²SCAN+rVV10 modes and Allen–Feldman diffusivities of our DFT code, with the cells pooled. A participation ratio is 1 where all atoms share a mode's energy equally.", "known_error": "They weren't checked against measurements. In four cells of various glasses, VASP's wavenumbers agreed within about 5 cm⁻¹ (root mean square). So small a cell describes the lowest band poorly, and overstates a localised mode's participation ratio.", "columns": ["per cent of the modes", "their mean diffusivity in mm²/s", "per cent of the conductivity at 300 K", "their mean participation ratio at Γ", "per cent of the infrared intensity at Γ, by the Born charges of every cell"], "by_wavenumber_per_cm": {"0 to 50": [1.8, 0.809, 5.9, 0.15, 0.1], "50 to 100": [8.6, 0.446, 15.7, 0.24, 0.8], "100 to 150": [11.1, 0.375, 16.7, 0.25, 1.3], "150 to 200": [8.7, 0.321, 10.9, 0.29, 2.5], "200 to 250": [7.3, 0.222, 6.1, 0.3, 5.1], "250 to 300": [5.8, 0.231, 4.8, 0.3, 9.5], "300 to 350": [6.0, 0.281, 5.7, 0.3, 12.8], "350 to 400": [6.1, 0.317, 6.1, 0.31, 12.2], "400 to 450": [6.4, 0.323, 6.1, 0.3, 11.0], "450 to 500": [6.9, 0.306, 5.8, 0.31, 11.7], "500 to 550": [6.3, 0.294, 4.6, 0.3, 9.4], "550 to 600": [5.7, 0.278, 3.6, 0.29, 8.0], "600 to 650": [4.7, 0.287, 2.8, 0.28, 4.8], "650 to 700": [3.9, 0.285, 2.0, 0.27, 4.0], "700 to 750": [3.9, 0.274, 1.8, 0.23, 2.2], "750 to 800": [3.4, 0.214, 1.1, 0.17, 2.2], "800 to 850": [2.3, 0.124, 0.4, 0.1, 1.7], "850 to 900": [1.1, 0.076, 0.1, 0.05, 0.7], "900 to 950": [0.1, 0.037, 0.0, 0.04, 0.1]}}, "dielectric_response": {"method": "Perturbation theory in r²SCAN+rVV10 by our DFT code, on a shifted 2×2×2 mesh, with the ions' part from the harmonic modes at Γ. One soft mode can dominate that part in a cell, so these are medians over every cell.", "known_error": "These weren't themselves checked against measurements. In 356 oxide cells both constants were a median 2% above those of a method in VASP, whose static constant erred by about 25% against measured oxides. That one was 1.6 to 1.8 times too high for five of nine films with much La or Zr, and only 0.4 to 0.6 of the four highest measured constants, those of Nb₂O₅, SrTa₂O₆, LaLuO₃ and a bismuth borate.", "electronic_dielectric_constant": 5.51, "static_dielectric_constant": 24.4, "mean_born_charges_e": {"Al": 3.01, "Hf": 4.82, "N": -3.21, "O": -2.62}}, "notes_on_the_results": {"remarks": ["2 of the 6 melts showed Bragg peaks at first, and ended amorphous only when cooled again, faster."]}, "run_times": ["r²SCAN+rVV10 relaxation, perturbation theory with a field and Allen–Feldman sums in our DFT code, 6 runs (99 to 102 atoms): 813 to 1,056 s each on 16 vCPUs (AMD EPYC)."]}